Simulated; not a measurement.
{"formula": "BaSr2CrO5", "space_group": "I4/mcm", "property": "refractive index and optical absorption", "method": {"name": "r²SCAN+U by independent particles, moved to HSE06's gap, without excitons, local fields, phonons or spin–orbit coupling", "program": "dft", "known_error": "We have no test on magnets, and in our tests on 54 other crystals with direct gaps over 1.2 eV, it missed the refractive index measured below the gap by 3% on average."}, "notes": ["In a magnet one shift for all transitions is crude, and those within an ion's own shell, which colour many such crystals, are missing.", "The onsets share the error of HSE06's gap. In our tests on 44 magnetic insulators of 3d metals, HSE06 missed the measured gap, mostly an edge of absorption, by 0.7 eV on average, and was usually too wide.", "Coordinates of k are in the reciprocal axes of the conventional cell.", "The remaining notes are on the crystal's structure and ground state.", "In our tests on oxides, the gap in r²SCAN with a U missed measured ones by 0.5 eV on average, and was about as often too wide as too narrow.", "r²SCAN+U can choose the wrong magnetic order, or give one to a crystal that really has none."], "caution": "The crystal's structure or ground state is in some doubt; see the notes after the results.", "structure": {"cell": {"a": 7.003, "c": 11.361}, "sites": [["Ba", "4a", 0, 0, 0.25], ["Sr", "8h", 0.1812, 0.6812, 0], ["Cr", "4b", 0, 0.5, 0.25], ["O", "4c", 0, 0, 0], ["O", "16l", 0.1371, 0.6371, 0.3493]], "relaxed_in": "r²SCAN+U (U = 1 eV on Cr)", "starting_structure": "a calculated one from the Alexandria database"}, "values": {"refractive_index_at_long_wavelengths": 1.93, "electronic_permittivity": 3.73, "refractive_index_at_589_nm": 1.98, "refractive_index_at_589_nm_by_polarisation": {"across c": 1.95, "along c": 2.04}, "birefringence_at_long_wavelengths": 0.072, "birefringence_at_589_nm": 0.09, "abbe_number": 25, "onset_of_direct_absorption_at_1_per_μm_eV": 3.35, "onset_above_band_gap_eV": 0.14, "onset_of_direct_absorption_at_10_per_μm_eV": 3.47, "direct_absorption_at_589_nm_per_μm": 0, "efficiency_of_an_ideal_solar_cell_0.5_μm_thick_by_direct_absorption_percent": 1.2}, "ground_state": {"method": "r²SCAN+U", "program": "dft", "energy_above_hull_meV_per_atom": 0, "magnetic_order": "antiferromagnetic", "kind_of_order_is_decided_in_this_method": false}, "notes_on_the_results": {"notes": ["Every transition is moved up by 1.46 eV, which makes the least direct gap 3.35 eV, as in HSE06. The band gap in HSE06 is 3.21 eV, and without phonons nothing is absorbed between the two.", "The transition across r²SCAN+U's least direct gap, at the zone-boundary point k = (0, 0, 1), is weak: its Kane energy 2|p|²/m is 0.21 eV, as a mean over polarisations (0.00 across c and 0.64 along c). No transition at that point up to 3.0 eV higher has a mean Kane energy of 1 eV.", "Some polarisation reaches 1 per μm at 3.35 eV, and at 3.46 eV all of them do, a spread of 0.11 eV. By axis, it is first reached at 3.46 eV across c and 3.35 eV along c.", "Up to 10 eV, the mean ε₂, smoothed by 0.1 eV, has 7 peaks, of which the lowest in energy and the most prominent are 0.78 at 3.5 eV, 1.2 at 4.2 eV, 4.8 at 7.7 eV and 5.9 at 8.5 eV.", "The remaining notes are on the crystal's structure and ground state.", "The magnetic order is undecided, since the lowest states are too close to rank with confidence.", "The gap depends on the order: in r²SCAN+U and on the same k-points, another state, with a net moment of 2.0 μB per formula unit, has a gap that is 0.34 eV narrower."]}, "run_times": {"this_property": ["HSE06 single point with band energies (18 atoms, 3×3×3 k-mesh, bands at 5 k-points, spin-polarised): 42 s on 16 vCPUs (AMD EPYC).", "r²SCAN+U single point with independent-particle optics (18 atoms, 128 k-points, 172 bands, k·p interpolation between the k-points, spin-polarised): 2.7 min on 4 vCPUs (AMD EPYC).", "r²SCAN+U single point with independent-particle optics (18 atoms, 128 k-points, 1 k-point for the optics, 67 empty bands, spin-polarised): 92 s on 4 vCPUs (AMD EPYC).", "Together these used 28 vCPU-minutes."]}}